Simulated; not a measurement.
{"formula": "Cs4SrSn3Se9", "space_group": "R3", "property": "electronic permittivity and Born charges", "method": {"name": "HSE06 perturbation theory, with the ions held, on the structure from r²SCAN+rVV10", "program": "dft", "known_error": "In our tests of HSE06 on 19 crystals without moments, the electronic permittivity was typically 2% from the measured one, and at worst 35% too low."}, "notes": ["The indices and the reflectance, at normal incidence, hold well below the gap and above the vibrations, and the polarisability is by Clausius and Mossotti's relation. A single permittivity is a mean over directions, and the single index and the reflectance follow from the mean electronic permittivity. The principal indices are listed lowest first, and the birefringence is their spread.", "Tensors have x along a and y in the plane of a and b, and a Born tensor is that of the atom at its site's listed position, with a row for each direction of the field. An element's sites are numbered in the structure's order.", "The structure's stability wasn't tested in HSE06.", "The values leave out spin–orbit coupling.", "The remaining notes are on the crystal's structure and ground state.", "The gap in r²SCAN+rVV10 is typically 20 to 30% too narrow, by our tests."], "values": {"electronic_permittivity": 4.77, "refractive_index": 2.18, "principal_refractive_indices": [2.183, 2.183, 2.188], "birefringence": 0.005, "reflectance_below_the_gap": 0.138, "electronic_polarisability_Å3_per_formula_unit": 78.9, "electronic_permittivity_tensor": [[4.76, 0, 0], [0, 4.76, 0], [0, 0, 4.79]], "born_charges_e": [{"site": "Cs1", "mean": 1.48, "tensor": [[1.43, -0.12, 0], [0.12, 1.43, 0], [0, 0, 1.58]]}, {"site": "Cs2", "mean": 1.33, "tensor": [[1.25, -0.07, -0.16], [-0.19, 1.42, 0.03], [-0.06, -0.11, 1.32]]}, {"site": "Sr", "mean": 2.51, "tensor": [[2.62, -0.44, 0], [0.44, 2.62, 0], [0, 0, 2.3]]}, {"site": "Sn", "mean": 2.76, "tensor": [[2.88, -0.08, -0.13], [-0.05, 2.46, 0.55], [0.42, -0.59, 2.95]]}, {"site": "Se1", "mean": -1.84, "tensor": [[-1.25, 0.04, -0.18], [-0.05, -2.11, -0.44], [-0.37, -0.57, -2.16]]}, {"site": "Se2", "mean": -1.74, "tensor": [[-2.14, 0.28, 0.29], [0.12, -1.43, 0.02], [0.21, -0.16, -1.64]]}, {"site": "Se3", "mean": -1.85, "tensor": [[-2.38, -0.27, 0.17], [-0.31, -1.4, -0.02], [-0.01, 0.12, -1.77]]}]}, "structure": {"cell": {"a": 14.534, "c": 9.732}, "sites": [["Cs", "3a", 0, 0, 0], ["Cs", "9b", 0.0043, 0.5614, 0.3191], ["Sr", "3a", 0, 0, 0.4622], ["Sn", "9b", 0.0149, 0.4426, 0.9172], ["Se", "9b", 0.0268, 0.4331, 0.6545], ["Se", "9b", 0.0312, 0.8372, 0.2918], ["Se", "9b", 0.1719, 0.0545, 0.6874]], "relaxed_in": "r²SCAN+rVV10", "starting_structure": "a measured one from the Crystallography Open Database"}, "ground_state": {"method": "r²SCAN+rVV10", "program": "dft", "energy_above_hull_meV_per_atom": 0, "magnetic_order": "none"}, "run_times": {"this_property": ["HSE06 single point (17 atoms, 2×2×2 k-mesh): 30 s on 16 vCPUs (Intel Xeon).", "HSE06 DFPT permittivity and Born charges with their ground state (17 atoms, 2×2×2 k-mesh, further k-points of its own for the field's response): 3.8 min on 32 vCPUs (Intel Xeon).", "Together these used 2.2 vCPU-hours."]}}